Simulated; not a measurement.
{"formula": "Ca2MgFe(CO3)4", "space_group": "P-1", "property": "phonon spectrum", "method": {"name": "harmonic phonons by finite displacements in r²SCAN+U", "program": "The DFT code for the forces and phonopy 4.13 for the interpolation, with our own scripts for the force constants and sums", "known_error": "In our tests of r²SCAN on magnetic insulators, mostly with a U, the highest optical frequency at Γ, without any longitudinal shift, was typically 1% from the measured one and at worst 35% (17 crystals), and the entropy, which lacks the spins' part, up to 22% too low (4)."}, "notes": ["The force constants are from frozen waves at 8 distinct wavevectors, on a superlattice that is at least 9 Å across.", "The LO–TO splitting is from Born charges and ε∞ found by perturbation theory with PBEsol+U, on the crystal as relaxed in PBEsol+U, with a U of 3.5 eV on Fe, so the longitudinal modes and the highest frequency are less sure than the rest.", "The optical frequencies at Γ are without the shift of the longitudinal modes.", "The sums over the modes are given whether or not the crystal survives to each temperature, and leave out anharmonicity, thermal expansion and the spins' part.", "An instability between the calculated wavevectors could be missed, as could a weak one to a uniform strain.", "The Debye temperature is that of a Debye spectrum with the same mean frequency, and can lie far from the usual one, which rests on the sound waves.", "The dispersion's lines are in the reciprocal axes of the conventional cell, and run from Γ up to the wave that doubles the primitive cell. A point with * is interpolated, which is least sure for the lowest branches, and can make a real mode imaginary. At ζ = 0 the longitudinal modes have their shift for that direction. On a superlattice under 10 Å across, a low mode with * can be off by half or more, as one was in our test of HfVGe. Here the interpolation may well make the lowest modes too soft.", "Wavevectors q are in the reciprocal axes of the conventional cell.", "The remaining notes are on the crystal's structure and ground state.", "In our tests on oxides, the gap in r²SCAN with a U missed measured ones by 0.5 eV on average, and was about as often too wide as too narrow.", "r²SCAN+U can choose the wrong magnetic order, or give one to a crystal that really has none."], "caution": "Some of these results are doubtful; see the notes after them.", "values": {"has_imaginary_modes": false, "highest_frequency_cm-1": 1569, "optical_frequencies_at_gamma_cm-1": [71, 127, 129, 135, 139, 140, 146, 150, 164, 174, 181, 185, 191, 211, 221, 224, 247, 247, 255, 263, 288, 292, 299, 300, 310, 321, 328, 333, 338, 349, 358, 360, 371, 702, 710, 713, 719, 719, 722, 722, 725, 857, 859, 864, 865, 1097, 1099, 1100, 1100, 1367, 1413, 1419, 1441, 1448, 1455, 1484, 1540], "highest_longitudinal_frequency_at_gamma_cm-1": 1569, "frequencies_at_zone_boundary_cm-1": {"q = (0, 0, 1/2)": [66, 79, 84, 92, 123, 126, 134, 142, 149, 150, 152, 159, 180, 183, 195, 202, 206, 211, 223, 228, 240, 248, 257, 272, 288, 292, 307, 313, 323, 326, 344, 345, 356, 368, 371, 426, 706, 713, 715, 716, 717, 720, 723, 723, 859, 860, 865, 866, 1098, 1098, 1099, 1100, 1365, 1423, 1445, 1446, 1461, 1467, 1542, 1546], "q = (0, 1/2, 1/2)": [69, 91, 98, 99, 114, 116, 131, 154, 155, 163, 164, 170, 180, 189, 192, 206, 206, 213, 217, 230, 233, 237, 263, 267, 270, 295, 304, 313, 315, 327, 334, 340, 349, 365, 403, 407, 703, 710, 713, 718, 719, 722, 722, 727, 860, 862, 871, 873, 1097, 1098, 1100, 1100, 1357, 1423, 1430, 1441, 1447, 1464, 1501, 1528], "q = (0, 1/2, 0)": [71, 74, 92, 92, 106, 117, 140, 146, 148, 153, 166, 173, 191, 194, 198, 199, 202, 205, 208, 232, 235, 260, 270, 272, 292, 294, 302, 312, 319, 335, 344, 347, 352, 358, 377, 389, 706, 713, 715, 716, 718, 720, 721, 724, 862, 863, 866, 867, 1098, 1098, 1099, 1099, 1389, 1437, 1443, 1447, 1465, 1474, 1494, 1494], "q = (1/2, 1/2, 0)": [72, 80, 124, 128, 128, 134, 140, 142, 144, 160, 161, 178, 178, 188, 189, 201, 207, 218, 241, 248, 255, 257, 264, 279, 295, 298, 308, 315, 326, 335, 337, 341, 345, 353, 367, 374, 704, 707, 709, 711, 720, 720, 723, 725, 858, 861, 863, 865, 1096, 1097, 1098, 1099, 1389, 1431, 1449, 1452, 1476, 1484, 1541, 1542], "q = (1/2, 0, 1/2)": [80, 88, 94, 116, 121, 140, 156, 158, 159, 162, 169, 176, 191, 203, 207, 211, 214, 222, 228, 228, 239, 240, 260, 276, 280, 299, 305, 314, 318, 327, 333, 335, 347, 348, 362, 367, 703, 707, 709, 713, 717, 722, 724, 726, 859, 860, 863, 865, 1097, 1097, 1098, 1099, 1397, 1444, 1451, 1454, 1502, 1508, 1527, 1538], "q = (1/2, 0, 0)": [87, 88, 115, 117, 131, 136, 141, 147, 161, 162, 170, 175, 186, 197, 207, 214, 216, 222, 238, 239, 242, 250, 256, 277, 288, 292, 299, 311, 317, 328, 335, 341, 348, 351, 357, 366, 705, 709, 714, 714, 716, 719, 720, 722, 858, 861, 863, 864, 1097, 1098, 1098, 1098, 1409, 1431, 1458, 1465, 1472, 1488, 1549, 1554], "q = (1/2, 1/2, 1/2)": [101, 104, 123, 123, 138, 140, 147, 147, 150, 158, 161, 168, 177, 187, 188, 210, 221, 224, 226, 233, 247, 256, 258, 293, 295, 301, 303, 320, 322, 328, 337, 339, 339, 346, 364, 370, 707, 710, 710, 711, 717, 718, 720, 722, 859, 860, 864, 864, 1097, 1098, 1098, 1098, 1417, 1434, 1440, 1452, 1490, 1491, 1519, 1532]}, "dispersion_cm-1": {"(ζ, 0, 0)": {"ζ = 0": [0, 0, 0, 71, 128, 129, 135, 139, 140, 150, 162, 164, 174, 181, 185, 191, 214, 223, 224, 247, 253, 255, 264, 288, 292, 299, 301, 310, 329, 330, 338, 341, 358, 359, 370, 416, 702, 710, 713, 719, 719, 722, 724, 725, 857, 859, 864, 865, 1097, 1099, 1100, 1100, 1367, 1413, 1441, 1448, 1451, 1483, 1540, 1569], "ζ = 1/4*": [41, 74, 103, 120, 128, 133, 135, 141, 148, 159, 163, 167, 174, 194, 195, 206, 214, 218, 234, 236, 247, 261, 265, 272, 285, 296, 304, 312, 322, 327, 333, 334, 354, 358, 361, 395, 704, 711, 714, 714, 717, 718, 722, 725, 857, 860, 864, 865, 1096, 1098, 1099, 1100, 1392, 1425, 1445, 1453, 1463, 1498, 1529, 1567], "ζ = 1/2": [87, 88, 115, 117, 131, 136, 141, 147, 161, 162, 170, 175, 186, 197, 207, 214, 216, 222, 238, 239, 242, 250, 256, 277, 288, 292, 299, 311, 317, 328, 335, 341, 348, 351, 357, 366, 705, 709, 714, 714, 716, 719, 720, 722, 858, 861, 863, 864, 1097, 1098, 1098, 1098, 1409, 1431, 1458, 1465, 1472, 1488, 1549, 1554]}, "(0, ζ, 0)": {"ζ = 0": [0, 0, 0, 71, 129, 129, 135, 140, 145, 147, 162, 167, 174, 181, 185, 191, 212, 224, 226, 247, 247, 255, 266, 288, 296, 299, 303, 310, 322, 329, 338, 345, 349, 358, 370, 428, 702, 710, 713, 719, 719, 722, 722, 726, 859, 861, 865, 866, 1097, 1099, 1100, 1100, 1367, 1419, 1441, 1448, 1454, 1479, 1501, 1540], "ζ = 1/4*": [43, 49, 74, 102, 121, 123, 129, 138, 148, 154, 160, 170, 175, 182, 190, 195, 203, 218, 222, 241, 249, 258, 263, 275, 291, 297, 302, 312, 321, 335, 339, 345, 348, 359, 376, 412, 704, 712, 713, 717, 718, 721, 722, 725, 861, 862, 866, 867, 1097, 1098, 1099, 1100, 1377, 1427, 1442, 1445, 1462, 1473, 1498, 1522], "ζ = 1/2": [71, 74, 92, 92, 106, 117, 140, 146, 148, 153, 166, 173, 191, 194, 198, 199, 202, 205, 208, 232, 235, 260, 270, 272, 292, 294, 302, 312, 319, 335, 344, 347, 352, 358, 377, 389, 706, 713, 715, 716, 718, 720, 721, 724, 862, 863, 866, 867, 1098, 1098, 1099, 1099, 1389, 1437, 1443, 1447, 1465, 1474, 1494, 1494]}, "(0, 0, ζ)": {"ζ = 0": [0, 0, 0, 71, 128, 129, 136, 140, 140, 146, 163, 168, 174, 181, 185, 191, 211, 224, 226, 247, 247, 255, 266, 288, 299, 300, 306, 310, 322, 329, 333, 346, 355, 358, 363, 428, 702, 710, 713, 719, 719, 722, 722, 726, 859, 859, 864, 865, 1097, 1099, 1100, 1100, 1367, 1419, 1441, 1448, 1454, 1481, 1540, 1540], "ζ = 1/4*": [40, 45, 78, 87, 108, 124, 135, 141, 149, 150, 156, 168, 175, 183, 187, 193, 214, 220, 226, 234, 247, 251, 270, 273, 288, 293, 305, 318, 323, 328, 341, 345, 355, 364, 366, 427, 704, 712, 713, 717, 719, 721, 723, 725, 859, 860, 865, 866, 1097, 1099, 1099, 1100, 1366, 1421, 1442, 1451, 1452, 1476, 1540, 1544], "ζ = 1/2": [66, 79, 84, 92, 123, 126, 134, 142, 149, 150, 152, 159, 180, 183, 195, 202, 206, 211, 223, 228, 240, 248, 257, 272, 288, 292, 307, 313, 323, 326, 344, 345, 356, 368, 371, 426, 706, 713, 715, 716, 717, 720, 723, 723, 859, 860, 865, 866, 1098, 1098, 1099, 1100, 1365, 1423, 1445, 1446, 1461, 1467, 1542, 1546]}}, "density_of_states": {"bin_width_cm-1": 100, "percent_of_modes": [4, 21, 18, 17, 0, 0, 0, 13, 7, 0, 6, 1, 0, 1, 9, 3]}, "mean_frequency_cm-1": 559, "mean_frequency_by_element_cm-1": {"Ca": 208, "Mg": 309, "Fe": 201, "C": 1015, "O": 516}, "debye_temperature_of_the_mean_frequency_K": 1072, "widest_gap_cm-1": 272, "branch_groups": [{"branches": 36, "range_cm-1": [0, 429], "kinetic_energy_percent": {"O": 60, "Ca": 17}}, {"branches": 8, "range_cm-1": [701, 729], "kinetic_energy_percent": {"O": 92}}, {"branches": 4, "range_cm-1": [857, 875], "kinetic_energy_percent": {"C": 77, "O": 23}}, {"branches": 4, "range_cm-1": [1095, 1102], "kinetic_energy_percent": {"O": 100}}, {"branches": 8, "range_cm-1": [1357, 1569], "kinetic_energy_percent": {"C": 73, "O": 27}}], "zero_point_energy_meV_per_atom": 103.9, "vibrational_free_energy_meV_per_atom": {"50 K": 104, "100 K": 103, "200 K": 95, "298 K": 81, "600 K": 8, "1000 K": -137}, "vibrational_entropy_J_per_K_mol_atoms": {"50 K": 0.9, "100 K": 4.0, "200 K": 10.8, "298 K": 16.4, "600 K": 29.1, "1000 K": 40.3}, "isochoric_heat_capacity_J_per_K_mol_atoms": {"50 K": 2.3, "100 K": 7.0, "200 K": 12.5, "298 K": 15.6, "600 K": 20.6, "1000 K": 23.0}, "isochoric_specific_heat_at_298_K_J_per_g_K": 0.777, "mean_on_site_force_constant_N_per_m": {"Ca": 124, "Mg": 153, "Fe": 163, "C": 902, "O": 398}, "rms_displacement_along_one_axis_at_298_K_Å": null, "rms_displacement_along_one_axis_at_0_K_Å": null, "rms_displacement_by_axis_at_298_K_Å": null}, "structure": {"cell": {"a": 4.834, "b": 6.027, "c": 7.738, "alpha": 106.51, "beta": 90.07, "gamma": 90.61}, "sites": [["Ca", "1a", 0, 0, 0], ["Ca", "1h", 0.5, 0.5, 0.5], ["Mg", "1b", 0, 0, 0.5], ["Fe", "1e", 0.5, 0.5, 0], ["C", "2i", 0.0019, 0.4863, 0.755], ["C", "2i", 0.5004, 0.0125, 0.7413], ["O", "2i", 0.1137, 0.3449, 0.6172], ["O", "2i", 0.1543, 0.6169, 0.8805], ["O", "2i", 0.2355, 0.0032, 0.2737], ["O", "2i", 0.2624, 0.4963, 0.2351], ["O", "2i", 0.342, 0.8876, 0.6172], ["O", "2i", 0.3928, 0.1472, 0.8848]], "relaxed_in": "r²SCAN+U (U = 2.5 eV on Fe)", "starting_structure": "a calculated one from the Materials Project"}, "ground_state": {"method": "r²SCAN+U", "program": "dft", "energy_above_hull_meV_per_atom": 1, "magnetic_order": "ferromagnetic", "kind_of_order_is_decided_in_this_method": false}, "notes_on_the_results": {"notes": ["No mode is imaginary at the wavevectors that were calculated. Between them the interpolation dips to 23i cm⁻¹ in a few modes, which is probably its own error. Calculated directly at q = (1/5, 0, −1/5), where it gave 18i, the lowest mode is 28 cm⁻¹.", "The zone's boundary is listed only where a wave doubles the cell. The softest mode there has 59% of its kinetic energy on O and 26% on Ca, and moves the atoms mostly along a. Ca moves furthest.", "The displacements are unsettled and may be far off, and the sums at 50 to 200 K are less sure than the rest, since they rest on the longest waves, which the interpolation makes too soft.", "The forces are those of its calculated ferromagnetic order at 0 K.", "The remaining notes are on the crystal's structure and ground state.", "The magnetic order is undecided, since the lowest states are too close to rank with confidence.", "The gap depends on the order: in r²SCAN+U and on the same k-points, another state, with opposed spins and no net moment, has a gap that is 0.09 eV wider."]}, "run_times": {"this_property": ["r²SCAN+U single point, 320 runs (spin-polarised): from 23 s (20 atoms, 96 k-points) to 4.7 min (100 atoms, 18 k-points) on 16 vCPUs (AMD EPYC), summing to 7.5 h.", "PBEsol+U single point, 4 runs (20 atoms, spin-polarised): from 12 s (24 k-points, light settings) to 29 s (48 k-points) on 4 vCPUs (AMD EPYC), summing to 78 s.", "PBEsol+U single point (20 atoms, 192 k-points, spin-polarised): 24 s on 16 vCPUs (AMD EPYC).", "PBEsol+U search for the lowest filling of the orbitals, 2 runs (20 atoms, 18 k-points, spin-polarised, light settings): 13 to 18 s each on 4 vCPUs (AMD EPYC).", "PBEsol+U relaxation (20 atoms, 48 k-points, spin-polarised, 6 steps): 16 s on 16 vCPUs (AMD EPYC).", "PBEsol+U single point with band energies, 3 runs (20 atoms, 192 k-points, spin-polarised): from 23 s (bands at 54 k-points) to 32 s (bands at 188 k-points) on 16 vCPUs (AMD EPYC), summing to 79 s.", "PBEsol+U DFPT permittivity and Born charges with their ground state (20 atoms, 48 k-points, further k-points of its own for the field's response, spin-polarised): 2.0 min on 16 vCPUs (AMD EPYC).", "phonopy, phonon spectrum and thermal properties from given force constants (20 atoms): 12 s on 4 vCPUs (AMD EPYC).", "phonopy, phonon density of states from given force constants (20 atoms): 5 s on 4 vCPUs (AMD EPYC).", "phonopy, phonon dispersion from given force constants (20 atoms): 2 s on 4 vCPUs (AMD EPYC).", "Together these used 121 vCPU-hours."]}}